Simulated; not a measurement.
{"formula": "La8O3N4", "space_group": "C2/m", "property": "magnetic ground state among collinear orders", "method": {"name": "r²SCAN", "program": "dft", "known_error": "On metals with no moment on V to Ni or in an f shell in our tests, it told rightly whether a magnet has a net moment or is an antiferromagnet in 4 of 7, gave moments to 7 of 18 that have no magnetic order, and made weak magnets' moments several times too large. Its competing phases and elements may have used any of our builds. Put on one zero, their energies agreed within 0.13 meV per atom in nine of ten, but about one magnetic run in fifty ended in another state."}, "notes": ["The moments are spins alone, and a site's is that within a sphere whose radius is about 0.4 of its atom's shortest bond.", "A label such as La2 counts that element's sites, in the structure's order."], "caution": "Some of these results are doubtful; see the notes after them.", "values": {"magnetic_order": "ferromagnetic", "kind_of_order_is_decided_in_this_method": false, "net_moment_μB_per_formula_unit": 1.19, "magnetisation_T": 0.048, "site_moments_μB": {"La2": 0.04, "La3": 0.04, "La4": 0.04, "N2": 0.06}, "spin_polarisation_at_fermi_level_percent": -25, "list_of_orders": [{"order": "parallel spins", "energy_meV_per_magnetic_atom": 0}, {"order": "no moments", "energy_meV_per_magnetic_atom": 15.9}]}, "structure": {"cell": {"a": 10.422, "b": 10.47, "c": 7.384, "beta": 134.68}, "sites": [["La", "4g", 0, 0.2517, 0], ["La", "4h", 0, 0.2573, 0.5], ["La", "4i", 0.2562, 0, 0.5029], ["La", "4i", 0.2625, 0, 0.02], ["O", "2a", 0, 0, 0], ["O", "4e", 0.25, 0.25, 0], ["N", "2b", 0, 0.5, 0], ["N", "2d", 0, 0.5, 0.5], ["N", "4f", 0.25, 0.25, 0.5]], "relaxed_in": "r²SCAN", "starting_structure": "a calculated one from the Alexandria database"}, "ground_state": {"method": "r²SCAN", "program": "dft", "energy_above_hull_meV_per_atom": 48}, "notes_on_the_results": {"notes": ["By their coarse meshes of k-points, the list's energies can be several meV off.", "The polarisation is averaged over about 0.1 eV, and is negative since it favours the minority spin.", "The magnetic order is undecided, since a rougher run with opposed spins, which are slight within the atomic spheres, ended near or below parallel spins and wasn't followed up. The values are for the lowest of the other states. The pairs that O or N bridges at over 140° are La–N–La at 5.04 to 5.24 Å (180°); and La–O–La at 5.25 Å (180°) and 5.28 Å (180°). DFT often gives a metal weak moments that the real one lacks, so this one's may not be real.", "No state is clearly lower than this one, of those found from seven collinear starts. The list's distances and energies, per magnetic atom, are from rougher runs with fewer k-points, on the structure relaxed from parallel spins. With the two compared states relaxed and with the full k-points, the best other state lies 15.9 meV per magnetic atom higher. Most of the moment lies outside the spheres of the atoms that count as magnetic, so these energies aren't couplings between those atoms' spins. One rougher run, whose opposed spins are slight within the atomic spheres, ended 0.7 meV per magnetic atom above parallel spins, and isn't counted among the other states. So parallel spins may lead by less or not at all. The atoms that count as magnetic here are 3/4 of the La."]}}